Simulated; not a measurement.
{"formula": "LiYCu2P2", "space_group": "P-3m1", "property": "relaxed structure and formation energy", "method": {"name": "r²SCAN", "program": "dft", "known_error": "On compounds other than oxides and halides in our tests, it missed measured formation enthalpies by 0.06 eV per atom and volumes by 1.6% on average. Its competing phases and elements may have used any of our builds. Put on one zero, their energies agreed within 0.13 meV per atom in nine of ten, but about one magnetic run in fifty ended in another state."}, "notes": ["A learned potential took the relaxation's first steps, and DFT finished it. No distortion of lower symmetry was looked for, except any that an order of spins or orbitals brings, so the crystal may be unstable against one.", "The hull is built from a list of measured and predicted phases of these elements, in the same method. Most of those were relaxed by a learned potential and then loosely by DFT, which in a few left the potential's cell as it was.", "In our tests the cohesive energies of 22 transition metals missed by 0.4 eV per atom on average, and a compound carries its elements' errors in proportion.", "The states at the Fermi level are averaged over about 0.1 eV.", "Our list of phases has no other structure of this formula, so none was compared."], "values": {"formation_energy_eV_per_atom": -0.908, "energy_above_hull_meV_per_atom": 0, "cohesive_energy_eV_per_atom": 4.28, "band_gap_eV": 0.0, "states_at_fermi_level_per_eV_per_atom": 0.05, "unenhanced_sommerfeld_coefficient_mJ_per_K2_per_mol_of_atoms": 0.12, "density_g_per_cm3": 5.27, "volume_Å3_per_atom": 14.97, "magnetic_order": "none", "dimensions_of_bonding": 3, "is_polar": false, "nearest_neighbours_Å": {"Cu–P": 2.33, "Li–Cu": 2.55, "Y–P": 2.87}, "neighbours": {"Li": "6 Cu at 2.55 Å, 6 P at 2.77 Å and 2 Y at 3.30 Å", "Y": "6 P at 2.87 Å, 6 Cu at 3.16 Å and 2 Li at 3.30 Å [YP₆ octahedron]", "Cu": "4 P (3 at 2.33 and 1 at 2.68 Å), 3 Li at 2.55 Å and 3 Y at 3.16 Å [CuP₄ tetrahedron, uneven bonds, angles 101 to 116°]", "P": "4 Cu (3 at 2.33 and 1 at 2.68 Å), 3 Li at 2.77 Å and 3 Y at 2.87 Å"}, "shortest_distances_of_other_pairs_Å": {"Cu–Cu": 3.19, "Li–Li": 3.96, "Y–Y": 3.96}, "lowest_mixture_of_other_formulas": [{"formula": "Y2Cu3P3", "space_group": "Pnma", "share_of_atoms": 0.667, "formation_energy_eV_per_atom": -1.001, "structure_is_by_analogy": true}, {"formula": "Li2CuP", "space_group": "P6_3/mmc", "share_of_atoms": 0.333, "formation_energy_eV_per_atom": -0.636, "structure_is_from": "the Materials Project"}], "energy_above_that_mixture_meV_per_atom": -29}, "structure": {"cell": {"a": 3.964, "c": 6.599}, "sites": [["Li", "1a", 0, 0, 0], ["Y", "1b", 0, 0, 0.5], ["Cu", "2d", "1/3", "2/3", 0.1689], ["P", "2d", "1/3", "2/3", 0.7634]], "relaxed_in": "r²SCAN", "before_relaxation": {"source": "a calculated one from the Materials Project", "space_group": "P-3m1", "cell": {"a": 3.98, "c": 6.569}, "sites": [["Li", "1a", 0, 0, 0], ["Y", "1b", 0, 0, 0.5], ["Cu", "2d", "1/3", "2/3", 0.1684], ["P", "2d", "1/3", "2/3", 0.7619]]}}, "notes_on_the_results": {"notes": ["Through its 6 P, Li shares faces with 2 Y and 6 Cu, edges with 6 Li, and corners with 12 Y and 6 Cu. Through its 6 P, Y shares faces with 2 Li, edges with 6 Y and 6 Cu, and corners with 12 Li and 12 Cu. Through its 4 P, Cu shares faces with 3 Li, edges with 3 Y and 3 Cu, and corners with 3 Li, 6 Y and 6 Cu (Cu–P–Cu 116°).", "The formation energy is relative to bcc Li, hcp Y (ferromagnetic in r²SCAN, unlike the real metal; the moments lower that metal by about 40 meV per Y atom), fcc Cu and black P (measured enthalpies usually start from red P or else from white P, which lies higher).", "The relaxed crystal is itself among the listed phases, one from the Materials Project, and the Materials Project or the COD lists a sample in its space group.", "No lower state came from starting with parallel spins.", "It has no gap, as the valence and conduction bands overlap, by at least 0.62 eV."]}, "run_times": {"relaxation_and_ground_state": ["r²SCAN single point, 5 runs (6 atoms): from 6 s (450 k-points, light settings) to 12 s (450 k-points, spin-polarised, light settings) on 4 vCPUs, summing to 47 s.", "r²SCAN relaxation (6 atoms, 450 k-points, 7 steps): 13 s on 4 vCPUs (AMD EPYC).", "r²SCAN single point with band energies, 2 runs (6 atoms, 576 k-points): 11 s (bands at 21 k-points) and 12 s (bands at 320 k-points) on 4 vCPUs (AMD EPYC).", "r²SCAN single point with band energies (6 atoms, 576 k-points, bands at 1,005 k-points): 8 s on 16 vCPUs (AMD EPYC).", "Together these used 7.7 vCPU-minutes."]}}